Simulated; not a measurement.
{"formula": "LiCl", "space_group": "Fm-3m", "property": "relaxed structure and ground state", "method": {"name": "PBE0", "program": "dft", "in_general": "The crystal is relaxed with density functional theory in a plane-wave PAW code, using PBE0, a hybrid functional with a quarter of exact exchange, with spin. DFT starts from a learned potential's guess (PET-MAD or PET-OMat) where that lies near the starting structure, and from the starting structure too where the guess goes far. A few collinear magnetic orders are tried wherever a moment survives, and the relaxation keeps the starting symmetry unless such an order lowers it. All this is at 0 K, for perfectly ordered crystals, without zero-point energy, spin–orbit coupling, a Hubbard U or long-range dispersion forces. Here r²SCAN relaxes each crystal first and searches its magnetic orders. PBE0 then relaxes it again on a coarser k-mesh, and its energy is corrected to the usual mesh by the change that r²SCAN shows between the two. In HSE06, where we tested it, that leaves an error of about 2 meV per atom in an insulator, and up to 20 in a metal. Where both functionals give a crystal no moments and a gap of over 0.15 eV, and r²SCAN shows that the coarser mesh displaces its structure, that is corrected in the same way."}, "values": {"volume_Å3_per_atom": 16.7, "density_g_per_cm3": 2.11, "formation_energy_eV_per_atom": -1.955, "band_gap_eV": 8.5, "least_direct_gap_eV": 8.5, "magnetic_order": "none"}, "structure": {"cell": {"a": 5.113}, "sites": [["Li", "4a", 0, 0, 0], ["Cl", "4b", 0.5, 0.5, 0.5]], "relaxed_in": "PBE0", "starting_structure": "a measured one from the Crystallography Open Database", "before_relaxation": {"space_group": "Fm-3m", "cell": {"a": 5.143}, "sites": [["Li", "4a", 0, 0, 0], ["Cl", "4b", 0.5, 0.5, 0.5]]}}, "measured": ["Measured at an unlisted temperature: a = 5.143 Å (Physikalische Zeitschrift 24, 209, 1923; COD 1010326). Cells that old were often given in kX units, and so may be 0.2% too short. The relaxed volume is 1.7% smaller."], "notes_on_the_results": {"notes": ["Relaxed LiCl: space group Fm-3m, 2 atoms in the primitive cell, 16.70 Å³ per atom, 2.11 g/cm³", "Neighbours: Li has 6 Cl at 2.56 Å [LiCl₆ octahedron]. Cl has 6 Li at 2.56 Å. The shortest Li–Li distance is 3.62 Å.", "Formation energy: −1.955 eV per atom, from bcc Li (space group Im-3m) and Cl₂ molecules.", "Magnetism: no moments.", "r²SCAN had relaxed the crystal to 16.70 Å³ per atom.", "Band gap (PBE0): 8.50 eV, direct, at Γ. The valence bands are as high at a point near k = (0.1, 0.1, 0), to within 0.01 eV. On this structure r²SCAN's gap is 7.29 eV, and direct. Here k is in the reciprocal axes of the conventional cell."]}, "run_times": {"this_calculation": ["r²SCAN single point, 3 runs (2 atoms): from 3 s (10×10×10 k-mesh) to 5 s (7×7×7 k-mesh, spin-polarised) on 4 vCPUs (Intel Xeon), summing to 11 s.", "r²SCAN relaxation (2 atoms, 7×7×7 k-mesh, 4 steps): 4 s on 4 vCPUs (Intel Xeon).", "PBE0 relaxation (2 atoms, 5×5×5 k-mesh, 2 steps): 29 s on 16 vCPUs (Intel Xeon).", "r²SCAN single point with band energies, 2 runs (2 atoms, 7×7×7 k-mesh): 1 s (bands at 9 k-points) and 6 s (bands at 72 k-points) on 4 vCPUs (Intel Xeon).", "PBE0 single point with band energies (2 atoms, 5×5×5 k-mesh, bands at 2 k-points): 18 s on 16 vCPUs (Intel Xeon).", "Together these used 14 vCPU-minutes."]}}